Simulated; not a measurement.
{"formula": "Hf4CoGe", "space_group": "P4/mcc", "property": "orbital make-up of the electronic states", "method": {"name": "r²SCAN, with Löwdin's projections of the states", "program": "our DFT code", "known_error": "In our tests on 61 crystals, our DFT code and VASP agreed within 0.05 eV on a centre and 1 point on a share nine times in ten, but another choice of orbitals often changes a share by 10 to 60% of itself, and typically moves a centre by 0.1 eV, or by 0.3 for an early metal's d and 0.7 for a metal's p."}, "notes": ["Our DFT code projects the states on free atoms' orbitals, made orthogonal by Löwdin's method, and our own script averages over energy, so counts and shares are approximate.", "A shell's centre is the mean energy of the middle 80% of its filled states, over all its element's atoms, and its marks are the means around their 10% and 90% points. Its count includes its share of the bonds, so a formally empty shell has one too.", "Energies are from the Fermi level, and states are counted down to −12 eV, or −17 for Hf 5d, Ge 4s and Ge 4p. A shell may have gaps between its marks, so its centre is a mean and needn't be a level. Weight in a distant band can pull a mark far out, and the centre too.", "Densities of states are of both spins, and are converged to about 5%, except beside narrow peaks and in dips. Those at the Fermi level are averaged over about 0.1 eV, so beside a steep edge they take in its tail.", "The rest of the states lies in shells that aren't named, such as most elements' outer s, or in no orbital, as between the atoms. Most metals' empty p shells aren't projected on, so their neighbours' counts and shares take in part of that weight.", "These states are calculated without spin–orbit coupling, which would split Hf 5d.", "The remaining notes are on the crystal's structure and ground state.", "r²SCAN puts the magnetic metals Cr, Fe and Co too low in energy beside many of their compounds, so one that has been made can seem unstable, most of all where that element is among its competing phases."], "caution": "The crystal's structure or ground state is in some doubt; see the notes after the results.", "values": {"filled_shells": {"Hf 5d": {"electrons_per_atom": 3.0, "centre_eV": -1.73, "lower_mark_eV": -4.3, "upper_mark_eV": -0.3}, "Co 3d": {"electrons_per_atom": 7.9, "centre_eV": -2.0, "lower_mark_eV": -3.0, "upper_mark_eV": -0.8}, "Ge 4s": {"electrons_per_atom": 1.3, "centre_eV": -9.04, "lower_mark_eV": -11.0, "upper_mark_eV": -4.1}, "Ge 4p": {"electrons_per_atom": 3.1, "centre_eV": -3.18, "lower_mark_eV": -6.7, "upper_mark_eV": -1.1}}, "states_at_the_fermi_level_per_eV_per_atom": 1.13, "mean_states_per_eV_per_atom_in_ranges_from_the_fermi_level": {"−1.5 to 0 eV": 1.04, "−0.3 to 0 eV": 1.13, "0 to 0.3 eV": 0.84, "0 to 1.5 eV": 0.74}, "shares_at_the_fermi_level_percent": {"Hf 5d": 74, "Co 3d": 14, "Ge 4p": 3, "the rest": 9}, "states_at_the_fermi_level_per_eV_per_atom_of_its_element": {"Hf 5d": 1.24, "Co 3d": 0.94, "Ge 4s": 0.028, "Ge 4p": 0.18}}, "structure": {"cell": {"a": 6.44, "c": 5.388}, "sites": [["Hf", "8m", 0.1508, 0.3241, 0], ["Co", "2a", 0, 0, 0.25], ["Ge", "2c", 0.5, 0.5, 0.25]], "relaxed_in": "r²SCAN", "starting_structure": "a calculated one from the Alexandria database"}, "ground_state": {"method": "r²SCAN", "program": "our DFT code", "energy_above_hull_meV_per_atom": 69, "magnetic_order": "ferromagnetic", "kind_of_order_is_decided_in_this_method": false}, "notes_on_the_results": {"notes": ["Within 1.5 eV of the Fermi level the density of states, per eV and atom and averaged over about 0.1 eV, is highest (1.16) at −0.55 eV. Within 1.5 eV of the Fermi level it is lowest (0.50) at +0.85 eV.", "The remaining notes are on the crystal's structure and ground state.", "The magnetic order is undecided, since the lowest states are too close to rank with confidence. DFT often gives a metal weak moments that the real one lacks, so this one's may not be real."]}, "run_times": {"this_property": ["Our DFT code, r²SCAN single point with density of states (12 atoms, 252 k-points, 1,200-point k-mesh for the density of states, spin-polarised): 82 s on 16 vCPUs (AMD EPYC)."]}}